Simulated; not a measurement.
{"formula": "K2Np(BO3)2", "space_group": "R-3m", "property": "effective masses", "method": {"name": "r²SCAN without spin–orbit coupling or phonons, as the bare bands' conductivity masses, averaged over each edge's carriers at 300 K", "program": "The DFT code and BoltzTraP2 26.3.1"}, "notes": ["A carrier's mass is the harmonic mean over directions.", "The distance to the next band is the least at one k-point, among the states within 0.1 eV of the edge.", "The masses are averaged over magnetic domains.", "The moments are held in their order, which a real crystal may have lost at 300 K. Another order, even of nearly the same energy, can halve or double a heavy mass.", "Values are capped at 50 mₑ. A heavier mass is only rough, and the interpolation's noise can make it far too light.", "In reality an actinide's 5f bands are much changed by spin–orbit coupling and by correlation, which are left out, so the figures for any edge that is made of them are only a rough guide.", "The remaining notes are on the crystal's structure and ground state.", "A partly filled 5f shell has several states in r²SCAN, and a calculation can end in one that is up to 0.1 eV per atom above the lowest, with another gap and another ranking of the magnetic orders.", "The ground state's moments on neptunium are the spins alone, without the orbital moments that spin–orbit coupling brings. The real moments on neptunium, and their order, may be quite different, or they may vanish.", "r²SCAN puts the filled 5f levels of neptunium too high and the empty ones too low, so the real gap may be much wider than r²SCAN's, as it was by 1.5 to 2 eV in our tests of three dioxides.", "With spin–orbit coupling a gap in r²SCAN is usually too narrow, so it needn't be nearer the real one than the gap without.", "r²SCAN can choose the wrong magnetic order, or give one to a crystal that really has none."], "caution": "Some of these results are doubtful; see the notes after them.", "structure": {"cell": {"a": 5.461, "c": 17.993}, "sites": [["K", "6c", 0, 0, 0.2084], ["Np", "3a", 0, 0, 0], ["B", "6c", 0, 0, 0.4088], ["O", "18h", 0.1457, 0.8543, 0.5909]], "relaxed_in": "r²SCAN", "starting_structure": "a calculated one from the Alexandria database"}, "values": {"electron_mass_mₑ": 18, "electron_masses_by_direction_mₑ": {"in the ab plane": 12, "along c": "over 50"}, "electron_density_of_states_mass_mₑ": 16, "effective_density_of_conduction_states_at_300_K_per_cm3": 1.6e+21, "distance_to_the_next_conduction_band_of_its_spin_eV": 0.11, "hole_mass_mₑ": 24, "hole_masses_by_direction_mₑ": {"in the ab plane": 17, "along c": "over 50"}, "hole_density_of_states_mass_mₑ": 23, "effective_density_of_valence_states_at_300_K_per_cm3": 2.7e+21, "distance_to_the_next_valence_band_of_its_spin_eV": 0.0}, "ground_state": {"method": "r²SCAN", "program": "dft", "energy_above_hull_meV_per_atom": 25, "magnetic_order": "antiferromagnetic", "kind_of_order_is_decided_in_this_method": false}, "notes_on_the_results": {"notes": ["Electrons: 12.3 mₑ in the ab plane and 1600 along c, with a harmonic mean of 18.3. Their density-of-states mass, with all bands and valleys, is 15.7 mₑ. At the edge's own wavevector, the next band of its spin lies 0.13 eV higher. Among the states within 0.1 eV of the edge, that vertical distance falls to about 0.11 eV.", "Holes: 16.8 mₑ in the ab plane and 190 along c, with a harmonic mean of 24.1. Their density-of-states mass, with all bands and valleys, is 22.9 mₑ. At the edge's own wavevector, the next band of its spin lies 0.03 eV lower. Among the states within 0.1 eV of the edge, that vertical distance falls to zero.", "The gap of these bands, 1.67 eV, is well under HSE06's, 3.73, so their edges may be other states than the real ones, or have other shapes.", "The magnetic cell is twice as large as the crystal's primitive cell. That folds the bands, so the next band can be the same one, brought from another wavevector.", "The remaining notes are on the crystal's structure and ground state.", "The magnetic order is undecided, since the lowest states are too close to rank with confidence."], "on_the_method": {"known_error": "We have no test on magnets or on bands as narrow as its electrons' and holes', whose masses depend strongly on the functional, and whose real carriers often hop as small polarons."}}, "run_times": {"this_property": ["r²SCAN single point with band energies, 4 runs (22 atoms, 160 k-points, spin-polarised): from 40 s (bands at 53 k-points) to 2.2 min (bands at 320 k-points) on 16 vCPUs (Intel Xeon), summing to 5.8 min.", "BoltzTraP2, band interpolation and Boltzmann transport (22 atoms, 14 bands, 256 irreducible k-points): 8 s on 4 vCPUs (AMD EPYC).", "Together these used 94 vCPU-minutes."]}}